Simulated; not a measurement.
{"formula": "Mg3Cu2AgIn3", "space_group": "P-62m", "property": "Bader charges", "method": {"name": "r²SCAN, with Bader's analysis of the density", "program": "our DFT code", "known_error": "In our tests on over 100 crystals, our DFT code's and VASP's mean charges of an element differed by 0.01 e in the median, and by about 0.3 e at most, in perchlorates, where our DFT code's match a calculation with all the electrons."}, "notes": ["A Bader charge is not an oxidation state: in a salt it's usually smaller, and in an alloy it also counts how the atoms share the space.", "Our own script averages the atoms' charges, and gives any maximum of the density on a bond between two like atoms of a non-metal or metalloid to those atoms.", "Electrons between the atoms, as in an electride, count as an atom's unless the density has a maximum there."], "structure": {"cell": {"a": 7.721, "c": 3.283}, "sites": [["Mg", "3f", 0.291, 0, 0], ["Cu", "2c", "1/3", "2/3", 0], ["Ag", "1b", 0, 0, 0.5], ["In", "3g", 0.6189, 0, 0.5]], "relaxed_in": "r²SCAN", "starting_structure": "a calculated one from the Alexandria database"}, "values": {"mean_charges_e": {"Mg": 1.54, "Cu": -0.77, "Ag": -1.67, "In": -0.47}, "mean_basin_volumes_Å3": {"Mg": 6.5, "Cu": 20.4, "Ag": 29.5, "In": 26.6}}, "ground_state": {"method": "r²SCAN", "program": "our DFT code", "energy_above_hull_meV_per_atom": 83, "magnetic_order": "none"}, "run_times": {"this_property": ["Our DFT code, r²SCAN single point with Bader charges (9 atoms, 735 k-points): 32 s on 4 vCPUs (AMD EPYC)."]}}